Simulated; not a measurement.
{"formula": "CrF3·9H2O", "space_group": "R3", "property": "refractive index and optical absorption", "method": {"name": "r²SCAN+U+rVV10 by independent particles, moved to HSE06's gap, without excitons, local fields, phonons or spin–orbit coupling", "program": "dft", "known_error": "We have no test on magnets, and in our tests on 54 other crystals with direct gaps over 1.2 eV, it missed the refractive index measured below the gap by 3% on average."}, "notes": ["In a magnet one shift for all transitions is crude, and those within an ion's own shell, which colour many such crystals, are missing.", "The onsets share the error of HSE06's gap. In our tests on 44 magnetic insulators of 3d metals, HSE06 missed the measured gap, mostly an edge of absorption, by 0.7 eV on average, and was usually too wide.", "Coordinates of k are in the reciprocal axes of the conventional cell.", "The remaining notes are on the crystal's structure and ground state.", "In our tests on oxides, the gap in r²SCAN with a U missed measured ones by 0.5 eV on average, and was about as often too wide as too narrow.", "r²SCAN+U+rVV10 can choose the wrong magnetic order, or give one to a crystal that really has none."], "caution": "The crystal's structure or ground state is in some doubt; see the notes after the results.", "values": {"refractive_index_at_long_wavelengths": 1.43, "electronic_permittivity": 2.04, "refractive_index_at_589_nm": 1.44, "refractive_index_at_589_nm_by_polarisation": {"across c": 1.43, "along c": 1.44}, "birefringence_at_long_wavelengths": 0.009, "birefringence_at_589_nm": 0.01, "abbe_number": 76, "onset_of_direct_absorption_at_1_per_μm_eV": 7.39, "onset_above_band_gap_eV": 1.34, "onset_of_direct_absorption_at_10_per_μm_eV": 7.44, "direct_absorption_at_589_nm_per_μm": 0, "efficiency_of_an_ideal_solar_cell_0.5_μm_thick_by_direct_absorption_percent": 0.0}, "structure": {"cell": {"a": 10.603, "c": 8.226}, "sites": [["Cr", "3a", 0, 0, 0], ["O", "9b", -0.0036, 0.1517, 0.1345], ["O", "9b", 0.1535, 0.1559, 0.868], ["O", "9b", 0.1852, 0.4285, 0.1001], ["H", "9b", 0.0451, 0.8551, 0.758], ["H", "9b", 0.0771, 0.4821, 0.7847], ["H", "9b", 0.1447, 0.4807, 0.162], ["H", "9b", 0.1484, 0.739, 0.5563], ["H", "9b", 0.1772, 0.7202, 0.1528], ["H", "9b", 0.1833, 0.0441, 0.2466], ["F", "9b", 0.0858, 0.5719, 0.2496]], "relaxed_in": "r²SCAN+U+rVV10 (U = 1 eV on Cr)", "starting_structure": "a calculated one from the Materials Project"}, "ground_state": {"method": "r²SCAN+U+rVV10", "program": "dft", "energy_above_hull_meV_per_atom": 5, "magnetic_order": "ferromagnetic", "kind_of_order_is_decided_in_this_method": false}, "notes_on_the_results": {"notes": ["Every transition is moved up by 1.72 eV, which makes the least direct gap 6.06 eV, as in HSE06. That is also its band gap.", "The transition across r²SCAN+U+rVV10's least direct gap, at the zone-boundary point k = (0.5, 0, 0.5), is forbidden or nearly so: its Kane energy 2|p|²/m is under 0.01 eV. No transition at that point up to 3.0 eV higher has a mean Kane energy of 1 eV.", "Direct absorption that is under 1 per μm, but can still matter in a thick piece, begins at the least direct gap of 6.06 eV.", "The polarisations' onsets lie close together: their spread, from where one reaches 1 per μm to where all do, is 0.01 eV.", "Up to 13 eV, the mean ε₂, smoothed by 0.1 eV, has 6 peaks, of which the lowest in energy and the most prominent are 0.69 at 7.5 eV, 1.2 at 8.1 eV, 1.2 at 10.0 eV and 1.6 at 11.2 eV.", "The remaining notes are on the crystal's structure and ground state.", "The magnetic order is undecided, since the lowest states are too close to rank with confidence."]}, "run_times": {"this_property": ["HSE06 single point with band energies (31 atoms, 3×3×3 k-mesh, bands at 3 k-points, spin-polarised): 40 s on 16 vCPUs (AMD EPYC).", "r²SCAN+U+rVV10 single point with independent-particle optics (31 atoms, 160 k-points, 130 bands, k·p interpolation between the k-points, spin-polarised): 45 s on 16 vCPUs (AMD EPYC).", "r²SCAN+U+rVV10 single point with independent-particle optics (31 atoms, 160 k-points, 1 k-point for the optics, 51 empty bands, spin-polarised): 40 s on 16 vCPUs (AMD EPYC).", "Together these used 33 vCPU-minutes."]}}